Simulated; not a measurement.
{"material": "amorphous Ga₀.₆Ba₀.₄O₁.₃ on 4H-SiC", "family": "amorphous insulators on GaN and silicon carbide", "design": {"channel": "4H-SiC", "host": "Ga", "guest": "Ba", "share": 0.4, "nitrogen": 0}, "what": "one periodic stack of amorphous Ga₀.₆Ba₀.₄O₁.₃ and 4H-SiC(0001), with two interfaces", "formula": "Ba17Ga26C120H24O68Si120", "method": "Quenched from the melt with the learned potential PET-MAD, and partly relaxed in r²SCAN with the channel's inner planes held. The barriers use this stack's line-up, HSE06 edges for the channel, and dielectric-dependent PBE0 edges for the vibrating glass. The channel is two mirrored halves, whose backs are capped with hydrogen and face each other across a gap.", "check_against_measurements": {"summary": "Barriers for holes were compared with 18 photoemission values from three groups, mostly of simple oxides on GaN. A change of insulator within one group's values was 0.63 eV off, against 1.03 eV for predicting no change, but among the metal oxides alone it was hardly better than predicting no change. Barriers for electrons failed the same check (1.6 eV off, no better than no change), and oxynitrides, the interface's own dipole and the other properties are unchecked.", "properties": {"barrier for holes": {"bar": "missed, with an error in a change of 0.63 eV, where 0.5 was allowed and predicting no change gives 1.03", "least_change_taken_as_resolved": "0.65 eV"}}, "failed": {"barrier for electrons": "an error in a change of 1.63 eV, against a bar of 0.50 and 1.60 for predicting no change"}}, "known_limit": "Against 12 measured cases on GaN and SiC, ten of this method's conduction edges were within about 0.8 eV, as often high as low. MgO's was about 3 eV too low, and that of an oxide of Al and Ti 1.5 eV too high. So a change in the barrier for electrons between insulators was no better than predicting none.", "caveats": ["By our own rule, a cell is partly crystallised if its cations' strongest Bragg peak is over half a perfect crystal's. Glassy ones have 0.15 to 0.4 of it, and some lie between.", "The hybrid's gaps of these glasses can miss those of real films by about 2 eV either way. Silica's is 9.9 eV against a measured 8.9 (Afanas'ev and Stesmans, 2000), and MgO's barriers on GaN are 2.3 eV for holes and 0.1 for electrons, against a measured 1.2 and 2.8 (Supardan and colleagues, 2019)."], "quench_ps": 13.8, "partly_crystallised": false, "strongest_bragg_peak_of_the_cations": 0.153, "barriers_ev": {"electrons": 0.694, "holes": 1.349}, "r2scan_gap_at_one_k_point_ev": 1.444, "largest_force_left_ev_angstrom": 0.085, "structure_from_learned_potential": {"lattice_angstrom": [[9.228, 5.328, 0.0], [-9.228, 5.328, 0.0], [0.0, 0.0, 47.823]], "sites_fractional": [["Si", 0.9962, 0.5026, 0.5723], ["Si", 0.1646, 0.8337, 0.573], ["Si", 0.9939, 0.9979, 0.5741], ["Si", 0.1688, 0.3456, 0.5753], ["Si", 0.3314, 0.6715, 0.5729], ["Si", 0.3311, 0.1691, 0.5659], ["Si", 0.4973, 0.5046, 0.575], ["Si", 0.6627, 0.8378, 0.5741], ["Si", 0.5035, 0.0107, 0.5748], ["Si", 0.671, 0.3405, 0.5728], ["Si", 0.8321, 0.6713, 0.5738], ["Si", 0.8301, 0.1711, 0.5739], ["C", 0.1647, 0.6689, 0.5594], ["C", 0.3322, 0.0022, 0.5602], ["C", 0.1637, 0.1714, 0.5619], ["C", 0.3344, 0.5054, 0.5603], ["C", 0.4974, 0.8401, 0.5606], ["C", 0.4997, 0.3376, 0.561], ["C", 0.664, 0.669, 0.561], ["C", 0.8316, 0.0035, 0.5605], ["C", 0.6664, 0.1727, 0.5595], ["C", 0.8323, 0.5057, 0.5592], ["C", 0.9994, 0.8361, 0.5601], ["C", 0.9999, 0.3365, 0.5605], ["Si", 0.166, 0.6666, 0.5203], ["Si", 0.3334, 0.9995, 0.5199], ["Si", 0.1651, 0.1674, 0.5203], ["Si", 0.3336, 0.5015, 0.5208], ["Si", 0.4999, 0.8348, 0.521], ["Si", 0.5007, 0.3349, 0.52], ["Si", 0.6659, 0.6672, 0.5211], ["Si", 0.8325, 0.0002, 0.521], ["Si", 0.6671, 0.1674, 0.5205], ["Si", 0.8334, 0.501, 0.5202], ["Si", 0.9991, 0.833, 0.5206], ["Si", 0.0001, 0.3339, 0.5209], ["C", 0.1667, 0.5, 0.5073], ["C", 0.3333, 0.8333, 0.5073], ["C", 0.1667, 1.0, 0.5073], ["C", 0.3333, 0.3333, 0.5073], ["C", 0.5, 0.6667, 0.5073], ["C", 0.5, 0.1667, 0.5073], ["C", 0.6667, 0.5, 0.5073], ["C", 0.8333, 0.8333, 0.5073], ["C", 0.6667, 1.0, 0.5073], ["C", 0.8333, 0.3333, 0.5073], ["C", 0.0, 0.6667, 0.5073], ["C", 0.0, 0.1667, 0.5073], ["Si", 0.1667, 0.5, 0.4677], ["Si", 0.3333, 0.8333, 0.4677], ["Si", 0.1667, 1.0, 0.4677], ["Si", 0.3333, 0.3333, 0.4677], ["Si", 0.5, 0.6667, 0.4677], ["Si", 0.5, 0.1667, 0.4677], ["Si", 0.6667, 0.5, 0.4677], ["Si", 0.8333, 0.8333, 0.4677], ["Si", 0.6667, 1.0, 0.4677], ["Si", 0.8333, 0.3333, 0.4677], ["Si", 0.0, 0.6667, 0.4677], ["Si", 0.0, 0.1667, 0.4677], ["C", 0.1667, 0.6667, 0.4545], ["C", 0.3333, 0.0, 0.4545], ["C", 0.1667, 0.1667, 0.4545], ["C", 0.3333, 0.5, 0.4545], ["C", 0.5, 0.8333, 0.4545], ["C", 0.5, 0.3333, 0.4545], ["C", 0.6667, 0.6667, 0.4545], ["C", 0.8333, 0.0, 0.4545], ["C", 0.6667, 0.1667, 0.4545], ["C", 0.8333, 0.5, 0.4545], ["C", 0.0, 0.8333, 0.4545], ["C", 0.0, 0.3333, 0.4545], ["Si", 0.1667, 0.6667, 0.4151], ["Si", 0.3333, 0.0, 0.4151], ["Si", 0.1667, 0.1667, 0.4151], ["Si", 0.3333, 0.5, 0.4151], ["Si", 0.5, 0.8333, 0.4151], ["Si", 0.5, 0.3333, 0.4151], ["Si", 0.6667, 0.6667, 0.4151], ["Si", 0.8333, 0.0, 0.4151], ["Si", 0.6667, 0.1667, 0.4151], ["Si", 0.8333, 0.5, 0.4151], ["Si", 0.0, 0.8333, 0.4151], ["Si", 0.0, 0.3333, 0.4151], ["C", 1.0, 0.5, 0.402], ["C", 0.1667, 0.8333, 0.402], ["C", 0.0, 0.0, 0.402], ["C", 0.1667, 0.3333, 0.402], ["C", 0.3333, 0.6667, 0.402], ["C", 0.3333, 0.1667, 0.402], ["C", 0.5, 0.5, 0.402], ["C", 0.6667, 0.8333, 0.402], ["C", 0.5, 1.0, 0.402], ["C", 0.6667, 0.3333, 0.402], ["C", 0.8333, 0.6667, 0.402], ["C", 0.8333, 0.1667, 0.402], ["Si", 1.0, 0.5, 0.3624], ["Si", 0.1667, 0.8333, 0.3624], ["Si", 0.0, 0.0, 0.3624], ["Si", 0.1667, 0.3333, 0.3624], ["Si", 0.3333, 0.6667, 0.3624], ["Si", 0.3333, 0.1667, 0.3624], ["Si", 0.5, 0.5, 0.3624], ["Si", 0.6667, 0.8333, 0.3624], ["Si", 0.5, 1.0, 0.3624], ["Si", 0.6667, 0.3333, 0.3624], ["Si", 0.8333, 0.6667, 0.3624], ["Si", 0.8333, 0.1667, 0.3624], ["C", 0.1667, 0.6667, 0.3492], ["C", 0.3333, 0.0, 0.3492], ["C", 0.1667, 0.1667, 0.3492], ["C", 0.3333, 0.5, 0.3492], ["C", 0.5, 0.8333, 0.3492], ["C", 0.5, 0.3333, 0.3492], ["C", 0.6667, 0.6667, 0.3492], ["C", 0.8333, 0.0, 0.3492], ["C", 0.6667, 0.1667, 0.3492], ["C", 0.8333, 0.5, 0.3492], ["C", 0.0, 0.8333, 0.3492], ["C", 0.0, 0.3333, 0.3492], ["H", 0.1667, 0.6667, 0.3269], ["H", 0.3333, 0.0, 0.3269], ["H", 0.1667, 0.1667, 0.3269], ["H", 0.3333, 0.5, 0.3269], ["H", 0.5, 0.8333, 0.3269], ["H", 0.5, 0.3333, 0.3269], ["H", 0.6667, 0.6667, 0.3269], ["H", 0.8333, 0.0, 0.3269], ["H", 0.6667, 0.1667, 0.3269], ["H", 0.8333, 0.5, 0.3269], ["H", 0.0, 0.8333, 0.3269], ["H", 0.0, 0.3333, 0.3269], ["Si", 0.0014, 0.5003, 0.9993], ["Si", 0.1641, 0.8277, 0.998], ["Si", 0.9983, 0.9992, 0.9984], ["Si", 0.166, 0.3341, 0.0002], ["Si", 0.3342, 0.6674, 0.0003], ["Si", 0.3332, 0.1688, 0.9993], ["Si", 0.5014, 0.5003, 0.0012], ["Si", 0.6707, 0.838, 0.9993], ["Si", 0.5007, 0.9999, 0.0073], ["Si", 0.6656, 0.3315, 0.0008], ["Si", 0.8304, 0.6623, 0.0004], ["Si", 0.838, 0.1694, 0.0007], ["C", 0.1677, 0.6671, 0.0133], ["C", 0.3316, 0.9991, 0.0116], ["C", 0.1655, 0.1651, 0.0127], ["C", 0.3349, 0.5011, 0.0132], ["C", 0.5021, 0.8335, 0.0134], ["C", 0.4995, 0.3326, 0.0139], ["C", 0.6663, 0.6689, 0.0131], ["C", 0.8351, 0.001, 0.0135], ["C", 0.6679, 0.1665, 0.0136], ["C", 0.8334, 0.4976, 0.0135], ["C", 0.0002, 0.8324, 0.0117], ["C", 0.0016, 0.3356, 0.0136], ["Si", 0.1661, 0.6662, 0.0525], ["Si", 0.332, 0.9997, 0.0529], ["Si", 0.166, 0.1664, 0.0522], ["Si", 0.3332, 0.4998, 0.0527], ["Si", 0.5005, 0.8328, 0.0535], ["Si", 0.4996, 0.3336, 0.0529], ["Si", 0.6668, 0.6673, 0.0526], ["Si", 0.8344, 0.0001, 0.0526], ["Si", 0.6675, 0.1672, 0.0536], ["Si", 0.8337, 0.5, 0.0527], ["Si", 1.0, 0.833, 0.0519], ["Si", 0.0007, 0.334, 0.0527], ["C", 0.1667, 0.5, 0.0657], ["C", 0.3333, 0.8333, 0.0657], ["C", 0.1667, 1.0, 0.0657], ["C", 0.3333, 0.3333, 0.0657], ["C", 0.5, 0.6667, 0.0657], ["C", 0.5, 0.1667, 0.0657], ["C", 0.6667, 0.5, 0.0657], ["C", 0.8333, 0.8333, 0.0657], ["C", 0.6667, 1.0, 0.0657], ["C", 0.8333, 0.3333, 0.0657], ["C", 0.0, 0.6667, 0.0657], ["C", 0.0, 0.1667, 0.0657], ["Si", 0.1667, 0.5, 0.1053], ["Si", 0.3333, 0.8333, 0.1053], ["Si", 0.1667, 1.0, 0.1053], ["Si", 0.3333, 0.3333, 0.1053], ["Si", 0.5, 0.6667, 0.1053], ["Si", 0.5, 0.1667, 0.1053], ["Si", 0.6667, 0.5, 0.1053], ["Si", 0.8333, 0.8333, 0.1053], ["Si", 0.6667, 1.0, 0.1053], ["Si", 0.8333, 0.3333, 0.1053], ["Si", 0.0, 0.6667, 0.1053], ["Si", 0.0, 0.1667, 0.1053], ["C", 0.1667, 0.6667, 0.1185], ["C", 0.3333, 0.0, 0.1185], ["C", 0.1667, 0.1667, 0.1185], ["C", 0.3333, 0.5, 0.1185], ["C", 0.5, 0.8333, 0.1185], ["C", 0.5, 0.3333, 0.1185], ["C", 0.6667, 0.6667, 0.1185], ["C", 0.8333, 0.0, 0.1185], ["C", 0.6667, 0.1667, 0.1185], ["C", 0.8333, 0.5, 0.1185], ["C", 0.0, 0.8333, 0.1185], ["C", 0.0, 0.3333, 0.1185], ["Si", 0.1667, 0.6667, 0.158], ["Si", 0.3333, 0.0, 0.158], ["Si", 0.1667, 0.1667, 0.158], ["Si", 0.3333, 0.5, 0.158], ["Si", 0.5, 0.8333, 0.158], ["Si", 0.5, 0.3333, 0.158], ["Si", 0.6667, 0.6667, 0.158], ["Si", 0.8333, 0.0, 0.158], ["Si", 0.6667, 0.1667, 0.158], ["Si", 0.8333, 0.5, 0.158], ["Si", 0.0, 0.8333, 0.158], ["Si", 0.0, 0.3333, 0.158], ["C", 1.0, 0.5, 0.171], ["C", 0.1667, 0.8333, 0.171], ["C", 0.0, 0.0, 0.171], ["C", 0.1667, 0.3333, 0.171], ["C", 0.3333, 0.6667, 0.171], ["C", 0.3333, 0.1667, 0.171], ["C", 0.5, 0.5, 0.171], ["C", 0.6667, 0.8333, 0.171], ["C", 0.5, 1.0, 0.171], ["C", 0.6667, 0.3333, 0.171], ["C", 0.8333, 0.6667, 0.171], ["C", 0.8333, 0.1667, 0.171], ["Si", 1.0, 0.5, 0.2106], ["Si", 0.1667, 0.8333, 0.2106], ["Si", 0.0, 0.0, 0.2106], ["Si", 0.1667, 0.3333, 0.2106], ["Si", 0.3333, 0.6667, 0.2106], ["Si", 0.3333, 0.1667, 0.2106], ["Si", 0.5, 0.5, 0.2106], ["Si", 0.6667, 0.8333, 0.2106], ["Si", 0.5, 1.0, 0.2106], ["Si", 0.6667, 0.3333, 0.2106], ["Si", 0.8333, 0.6667, 0.2106], ["Si", 0.8333, 0.1667, 0.2106], ["C", 0.1667, 0.6667, 0.2238], ["C", 0.3333, 0.0, 0.2238], ["C", 0.1667, 0.1667, 0.2238], ["C", 0.3333, 0.5, 0.2238], ["C", 0.5, 0.8333, 0.2238], ["C", 0.5, 0.3333, 0.2238], ["C", 0.6667, 0.6667, 0.2238], ["C", 0.8333, 0.0, 0.2238], ["C", 0.6667, 0.1667, 0.2238], ["C", 0.8333, 0.5, 0.2238], ["C", 0.0, 0.8333, 0.2238], ["C", 0.0, 0.3333, 0.2238], ["H", 0.1667, 0.6667, 0.2462], ["H", 0.3333, 0.0, 0.2462], ["H", 0.1667, 0.1667, 0.2462], ["H", 0.3333, 0.5, 0.2462], ["H", 0.5, 0.8333, 0.2462], ["H", 0.5, 0.3333, 0.2462], ["H", 0.6667, 0.6667, 0.2462], ["H", 0.8333, 0.0, 0.2462], ["H", 0.6667, 0.1667, 0.2462], ["H", 0.8333, 0.5, 0.2462], ["H", 0.0, 0.8333, 0.2462], ["H", 0.0, 0.3333, 0.2462], ["Ga", 0.4983, 0.3909, 0.6419], ["Ga", 0.8343, 0.0211, 0.9486], ["O", 0.3253, 0.3403, 0.9135], ["O", 0.6615, 0.0484, 0.656], ["Ga", 0.1968, 0.2309, 0.8455], ["Ga", 0.7748, 0.6266, 0.7347], ["O", 0.2366, 0.5638, 0.7129], ["O", 0.1644, 0.817, 0.9638], ["Ga", 0.8223, 0.5124, 0.6331], ["Ga", 0.4999, 0.9269, 0.7778], ["O", 0.2668, 0.4292, 0.7747], ["O", 0.3457, 0.4039, 0.6582], ["Ga", 0.3323, 0.5361, 0.6335], ["O", 0.8219, 0.2879, 0.7438], ["Ba", 0.2662, 0.0707, 0.8989], ["O", 0.0478, 0.7938, 0.8727], ["O", 0.7385, 0.9946, 0.7249], ["Ba", 0.3648, 0.3939, 0.7139], ["Ba", 0.5191, 0.4961, 0.8771], ["O", 0.7397, 0.0351, 0.8529], ["O", 0.6758, 0.5296, 0.6567], ["O", 0.8597, 0.7093, 0.7016], ["O", 0.7438, 0.5528, 0.8437], ["Ba", 0.0293, 0.9805, 0.7104], ["O", 0.7758, 0.7926, 0.8831], ["O", 0.3798, 0.882, 0.8078], ["Ga", 0.1172, 0.26, 0.7865], ["O", 0.581, 0.6653, 0.7079], ["O", 0.1819, 0.1613, 0.8089], ["O", 0.2118, 0.6434, 0.9124], ["O", 0.8147, 0.3566, 0.6546], ["Ga", 0.632, 0.8752, 0.6429], ["O", 0.7028, 0.0409, 0.7863], ["Ba", 0.1746, 0.6253, 0.7636], ["O", 0.4726, 0.7112, 0.6578], ["O", 0.992, 0.6861, 0.6489], ["Ga", 0.34, 0.6959, 0.6859], ["O", 0.3695, 0.24, 0.8563], ["O", 0.8177, 0.177, 0.6075], ["O", 0.4807, 0.4917, 0.6093], ["Ga", 0.6643, 0.4739, 0.9492], ["O", 0.3673, 0.8741, 0.6984], ["Ba", 0.9302, 0.7594, 0.9212], ["O", 0.6711, 0.4125, 0.7913], ["Ga", 0.3286, 0.3333, 0.9501], ["O", 0.6578, 0.3214, 0.9671], ["Ga", 0.8745, 0.737, 0.8553], ["Ga", 0.8644, 0.976, 0.8641], ["Ba", 0.3072, 0.9866, 0.6528], ["O", 0.1508, 0.8648, 0.7462], ["O", 0.9975, 0.13, 0.7596], ["O", 0.4859, 0.7634, 0.7612], ["Ga", 0.0419, 0.4051, 0.8384], ["O", 0.0151, 0.5099, 0.9655], ["O", 0.8089, 0.6415, 0.9669], ["Ba", 0.9825, 0.5412, 0.6943], ["O", 0.1794, 0.3631, 0.6091], ["O", 0.3134, 0.6633, 0.6072], ["Ga", 0.3205, 0.9698, 0.728], ["O", 0.8368, 0.6739, 0.6082], ["O", 0.5029, 0.4878, 0.9662], ["O", 0.3317, 0.1745, 0.9653], ["O", 0.988, 0.5096, 0.6065], ["O", 0.2235, 0.4225, 0.847], ["Ba", 0.0703, 0.3373, 0.91], ["Ba", 0.5135, 0.8253, 0.917], ["O", 0.076, 0.9891, 0.6597], ["Ga", 0.7479, 0.3968, 0.758], ["O", 0.9816, 0.9934, 0.9641], ["O", 0.0018, 0.5349, 0.8182], ["O", 0.9729, 0.254, 0.8119], ["Ga", 0.6683, 0.1943, 0.6307], ["O", 0.6732, 0.856, 0.9655], ["Ba", 0.5268, 0.5777, 0.7917], ["O", 0.8409, 0.174, 0.9673], ["Ba", 0.4336, 0.154, 0.8078], ["O", 0.9893, 0.9894, 0.6078], ["Ba", 0.9952, 0.889, 0.7855], ["O", 0.7862, 0.8469, 0.6568], ["O", 0.6825, 0.3583, 0.6068], ["Ba", 0.9959, 0.1863, 0.6443], ["O", 0.1757, 0.3403, 0.9663], ["Ga", 0.1344, 0.6601, 0.6263], ["O", 0.3224, 0.1191, 0.7085], ["O", 0.7445, 0.7499, 0.7575], ["Ba", 0.2425, 0.7477, 0.8585], ["Ba", 0.6898, 0.2101, 0.8854], ["O", 0.6919, 0.4924, 0.913], ["O", 0.1738, 0.8312, 0.607], ["Ga", 0.7051, 0.6833, 0.6787], ["Ga", 0.6308, 0.8052, 0.735], ["O", 0.6524, 0.8338, 0.6072], ["O", 0.3433, 0.6826, 0.9666], ["O", 0.8815, 0.8765, 0.8318], ["O", 0.4311, 0.9706, 0.8923], ["Ga", 0.7751, 0.1327, 0.8202], ["O", 0.7016, 0.2513, 0.8305], ["O", 0.9505, 0.3844, 0.871], ["O", 0.9057, 0.5842, 0.753], ["O", 0.8021, 0.0471, 0.9133], ["Ga", 0.8213, 0.1215, 0.7541], ["Ga", 0.7999, 0.4485, 0.8213], ["Ga", 0.1777, 0.6589, 0.9481], ["O", 0.5121, 0.2309, 0.6494], ["O", 0.4768, 0.0485, 0.7534], ["O", 0.0557, 0.1186, 0.8723], ["Ga", 0.9475, 0.8429, 0.6357], ["Ba", 0.618, 0.1681, 0.6996], ["O", 0.1944, 0.5893, 0.6558], ["O", 0.6307, 0.4296, 0.7328], ["O", 0.5083, 0.0378, 0.6081]]}, "structure_after_r2scan": {"lattice_angstrom": [[9.228, 5.328, 0.0], [-9.228, 5.328, 0.0], [0.0, 0.0, 47.823]], "sites_fractional": [["Si", 0.9959, 0.499, 0.5719], ["Si", 0.1644, 0.83, 0.573], ["Si", 0.9938, 0.9947, 0.5739], ["Si", 0.168, 0.3411, 0.5744], ["Si", 0.3313, 0.6678, 0.5726], ["Si", 0.3312, 0.1665, 0.5662], ["Si", 0.497, 0.5004, 0.5743], ["Si", 0.663, 0.8343, 0.5738], ["Si", 0.5036, 0.007, 0.5744], ["Si", 0.6706, 0.3367, 0.5726], ["Si", 0.8329, 0.6685, 0.5736], ["Si", 0.8302, 0.1675, 0.5736], ["C", 0.1647, 0.6658, 0.5592], ["C", 0.3318, 0.9994, 0.5602], ["C", 0.1635, 0.168, 0.5614], ["C", 0.3344, 0.5023, 0.5598], ["C", 0.4976, 0.8366, 0.5604], ["C", 0.4999, 0.3345, 0.5605], ["C", 0.6646, 0.6662, 0.5608], ["C", 0.8315, 0.0005, 0.5602], ["C", 0.6665, 0.1697, 0.5593], ["C", 0.832, 0.5027, 0.5591], ["C", 0.9998, 0.8334, 0.5599], ["C", 0.9994, 0.3333, 0.5601], ["Si", 0.1659, 0.6661, 0.5203], ["Si", 0.3331, 0.9991, 0.52], ["Si", 0.1652, 0.1668, 0.5203], ["Si", 0.3337, 0.501, 0.5207], ["Si", 0.5, 0.8342, 0.521], ["Si", 0.5007, 0.3341, 0.52], ["Si", 0.666, 0.6666, 0.5211], ["Si", 0.8325, 0.9997, 0.521], ["Si", 0.6671, 0.1669, 0.5205], ["Si", 0.8334, 0.5005, 0.5203], ["Si", 0.9992, 0.8326, 0.5207], ["Si", 0.0, 0.3334, 0.5208], ["C", 0.1667, 0.5, 0.5073], ["C", 0.3333, 0.8333, 0.5073], ["C", 0.1667, 1.0, 0.5073], ["C", 0.3333, 0.3333, 0.5073], ["C", 0.5, 0.6667, 0.5073], ["C", 0.5, 0.1667, 0.5073], ["C", 0.6667, 0.5, 0.5073], ["C", 0.8333, 0.8333, 0.5073], ["C", 0.6667, 1.0, 0.5073], ["C", 0.8333, 0.3333, 0.5073], ["C", 0.0, 0.6667, 0.5073], ["C", 0.0, 0.1667, 0.5073], ["Si", 0.1667, 0.5, 0.4677], ["Si", 0.3333, 0.8333, 0.4677], ["Si", 0.1667, 1.0, 0.4677], ["Si", 0.3333, 0.3333, 0.4677], ["Si", 0.5, 0.6667, 0.4677], ["Si", 0.5, 0.1667, 0.4677], ["Si", 0.6667, 0.5, 0.4677], ["Si", 0.8333, 0.8333, 0.4677], ["Si", 0.6667, 1.0, 0.4677], ["Si", 0.8333, 0.3333, 0.4677], ["Si", 0.0, 0.6667, 0.4677], ["Si", 0.0, 0.1667, 0.4677], ["C", 0.1667, 0.6667, 0.4545], ["C", 0.3333, 0.0, 0.4545], ["C", 0.1667, 0.1667, 0.4545], ["C", 0.3333, 0.5, 0.4545], ["C", 0.5, 0.8333, 0.4545], ["C", 0.5, 0.3333, 0.4545], ["C", 0.6667, 0.6667, 0.4545], ["C", 0.8333, 0.0, 0.4545], ["C", 0.6667, 0.1667, 0.4545], ["C", 0.8333, 0.5, 0.4545], ["C", 0.0, 0.8333, 0.4545], ["C", 0.0, 0.3333, 0.4545], ["Si", 0.1667, 0.6667, 0.4151], ["Si", 0.3333, 0.0, 0.4151], ["Si", 0.1667, 0.1667, 0.4151], ["Si", 0.3333, 0.5, 0.4151], ["Si", 0.5, 0.8333, 0.4151], ["Si", 0.5, 0.3333, 0.4151], ["Si", 0.6667, 0.6667, 0.4151], ["Si", 0.8333, 0.0, 0.4151], ["Si", 0.6667, 0.1667, 0.4151], ["Si", 0.8333, 0.5, 0.4151], ["Si", 0.0, 0.8333, 0.4151], ["Si", 0.0, 0.3333, 0.4151], ["C", 1.0, 0.5, 0.402], ["C", 0.1667, 0.8333, 0.402], ["C", 0.0, 0.0, 0.402], ["C", 0.1667, 0.3333, 0.402], ["C", 0.3333, 0.6667, 0.402], ["C", 0.3333, 0.1667, 0.402], ["C", 0.5, 0.5, 0.402], ["C", 0.6667, 0.8333, 0.402], ["C", 0.5, 1.0, 0.402], ["C", 0.6667, 0.3333, 0.402], ["C", 0.8333, 0.6667, 0.402], ["C", 0.8333, 0.1667, 0.402], ["Si", 1.0, 0.5, 0.3624], ["Si", 0.1667, 0.8333, 0.3624], ["Si", 0.0, 0.0, 0.3624], ["Si", 0.1667, 0.3333, 0.3624], ["Si", 0.3333, 0.6667, 0.3624], ["Si", 0.3333, 0.1667, 0.3624], ["Si", 0.5, 0.5, 0.3624], ["Si", 0.6667, 0.8333, 0.3624], ["Si", 0.5, 1.0, 0.3624], ["Si", 0.6667, 0.3333, 0.3624], ["Si", 0.8333, 0.6667, 0.3624], ["Si", 0.8333, 0.1667, 0.3624], ["C", 0.1667, 0.6667, 0.3492], ["C", 0.3333, 0.0, 0.3492], ["C", 0.1667, 0.1667, 0.3492], ["C", 0.3333, 0.5, 0.3492], ["C", 0.5, 0.8333, 0.3492], ["C", 0.5, 0.3333, 0.3492], ["C", 0.6667, 0.6667, 0.3492], ["C", 0.8333, 0.0, 0.3492], ["C", 0.6667, 0.1667, 0.3492], ["C", 0.8333, 0.5, 0.3492], ["C", 0.0, 0.8333, 0.3492], ["C", 0.0, 0.3333, 0.3492], ["H", 0.1667, 0.6667, 0.3269], ["H", 0.3333, 0.0, 0.3269], ["H", 0.1667, 0.1667, 0.3269], ["H", 0.3333, 0.5, 0.3269], ["H", 0.5, 0.8333, 0.3269], ["H", 0.5, 0.3333, 0.3269], ["H", 0.6667, 0.6667, 0.3269], ["H", 0.8333, 0.0, 0.3269], ["H", 0.6667, 0.1667, 0.3269], ["H", 0.8333, 0.5, 0.3269], ["H", 0.0, 0.8333, 0.3269], ["H", 0.0, 0.3333, 0.3269], ["Si", 0.0014, 0.4985, 0.999], ["Si", 0.1647, 0.8259, 0.9973], ["Si", 0.9996, 0.9991, 0.9989], ["Si", 0.1677, 0.3328, 0.9995], ["Si", 0.3344, 0.6666, 0.0002], ["Si", 0.3336, 0.1664, 0.9993], ["Si", 0.5016, 0.499, 0.0007], ["Si", 0.67, 0.8353, 0.9998], ["Si", 0.5009, 0.9991, 0.0071], ["Si", 0.6657, 0.331, 0.0004], ["Si", 0.8322, 0.6628, 0.0004], ["Si", 0.8368, 0.1682, 0.0003], ["C", 0.1675, 0.6655, 0.0131], ["C", 0.3314, 0.997, 0.0116], ["C", 0.1667, 0.1648, 0.0127], ["C", 0.3352, 0.5001, 0.0129], ["C", 0.502, 0.8326, 0.0135], ["C", 0.4996, 0.3315, 0.0136], ["C", 0.6667, 0.6671, 0.0131], ["C", 0.8349, 0.0002, 0.0135], ["C", 0.6679, 0.166, 0.0135], ["C", 0.8341, 0.4972, 0.0132], ["C", 0.0017, 0.8322, 0.0116], ["C", 0.002, 0.3336, 0.013], ["Si", 0.1659, 0.666, 0.0523], ["Si", 0.3319, 0.9991, 0.0528], ["Si", 0.1663, 0.1666, 0.0521], ["Si", 0.3331, 0.4996, 0.0524], ["Si", 0.5004, 0.8327, 0.0535], ["Si", 0.4996, 0.3334, 0.0527], ["Si", 0.6668, 0.6668, 0.0525], ["Si", 0.8343, 0.0, 0.0525], ["Si", 0.6675, 0.1671, 0.0535], ["Si", 0.8337, 0.4997, 0.0524], ["Si", 0.0003, 0.8328, 0.0518], ["Si", 0.0009, 0.3335, 0.0523], ["C", 0.1667, 0.5, 0.0657], ["C", 0.3333, 0.8333, 0.0657], ["C", 0.1667, 1.0, 0.0657], ["C", 0.3333, 0.3333, 0.0657], ["C", 0.5, 0.6667, 0.0657], ["C", 0.5, 0.1667, 0.0657], ["C", 0.6667, 0.5, 0.0657], ["C", 0.8333, 0.8333, 0.0657], ["C", 0.6667, 1.0, 0.0657], ["C", 0.8333, 0.3333, 0.0657], ["C", 0.0, 0.6667, 0.0657], ["C", 0.0, 0.1667, 0.0657], ["Si", 0.1667, 0.5, 0.1053], ["Si", 0.3333, 0.8333, 0.1053], ["Si", 0.1667, 1.0, 0.1053], ["Si", 0.3333, 0.3333, 0.1053], ["Si", 0.5, 0.6667, 0.1053], ["Si", 0.5, 0.1667, 0.1053], ["Si", 0.6667, 0.5, 0.1053], ["Si", 0.8333, 0.8333, 0.1053], ["Si", 0.6667, 1.0, 0.1053], ["Si", 0.8333, 0.3333, 0.1053], ["Si", 0.0, 0.6667, 0.1053], ["Si", 0.0, 0.1667, 0.1053], ["C", 0.1667, 0.6667, 0.1185], ["C", 0.3333, 0.0, 0.1185], ["C", 0.1667, 0.1667, 0.1185], ["C", 0.3333, 0.5, 0.1185], ["C", 0.5, 0.8333, 0.1185], ["C", 0.5, 0.3333, 0.1185], ["C", 0.6667, 0.6667, 0.1185], ["C", 0.8333, 0.0, 0.1185], ["C", 0.6667, 0.1667, 0.1185], ["C", 0.8333, 0.5, 0.1185], ["C", 0.0, 0.8333, 0.1185], ["C", 0.0, 0.3333, 0.1185], ["Si", 0.1667, 0.6667, 0.158], ["Si", 0.3333, 0.0, 0.158], ["Si", 0.1667, 0.1667, 0.158], ["Si", 0.3333, 0.5, 0.158], ["Si", 0.5, 0.8333, 0.158], ["Si", 0.5, 0.3333, 0.158], ["Si", 0.6667, 0.6667, 0.158], ["Si", 0.8333, 0.0, 0.158], ["Si", 0.6667, 0.1667, 0.158], ["Si", 0.8333, 0.5, 0.158], ["Si", 0.0, 0.8333, 0.158], ["Si", 0.0, 0.3333, 0.158], ["C", 1.0, 0.5, 0.171], ["C", 0.1667, 0.8333, 0.171], ["C", 0.0, 0.0, 0.171], ["C", 0.1667, 0.3333, 0.171], ["C", 0.3333, 0.6667, 0.171], ["C", 0.3333, 0.1667, 0.171], ["C", 0.5, 0.5, 0.171], ["C", 0.6667, 0.8333, 0.171], ["C", 0.5, 1.0, 0.171], ["C", 0.6667, 0.3333, 0.171], ["C", 0.8333, 0.6667, 0.171], ["C", 0.8333, 0.1667, 0.171], ["Si", 1.0, 0.5, 0.2106], ["Si", 0.1667, 0.8333, 0.2106], ["Si", 0.0, 0.0, 0.2106], ["Si", 0.1667, 0.3333, 0.2106], ["Si", 0.3333, 0.6667, 0.2106], ["Si", 0.3333, 0.1667, 0.2106], ["Si", 0.5, 0.5, 0.2106], ["Si", 0.6667, 0.8333, 0.2106], ["Si", 0.5, 1.0, 0.2106], ["Si", 0.6667, 0.3333, 0.2106], ["Si", 0.8333, 0.6667, 0.2106], ["Si", 0.8333, 0.1667, 0.2106], ["C", 0.1667, 0.6667, 0.2238], ["C", 0.3333, 0.0, 0.2238], ["C", 0.1667, 0.1667, 0.2238], ["C", 0.3333, 0.5, 0.2238], ["C", 0.5, 0.8333, 0.2238], ["C", 0.5, 0.3333, 0.2238], ["C", 0.6667, 0.6667, 0.2238], ["C", 0.8333, 0.0, 0.2238], ["C", 0.6667, 0.1667, 0.2238], ["C", 0.8333, 0.5, 0.2238], ["C", 0.0, 0.8333, 0.2238], ["C", 0.0, 0.3333, 0.2238], ["H", 0.1667, 0.6667, 0.2462], ["H", 0.3333, 0.0, 0.2462], ["H", 0.1667, 0.1667, 0.2462], ["H", 0.3333, 0.5, 0.2462], ["H", 0.5, 0.8333, 0.2462], ["H", 0.5, 0.3333, 0.2462], ["H", 0.6667, 0.6667, 0.2462], ["H", 0.8333, 0.0, 0.2462], ["H", 0.6667, 0.1667, 0.2462], ["H", 0.8333, 0.5, 0.2462], ["H", 0.0, 0.8333, 0.2462], ["H", 0.0, 0.3333, 0.2462], ["Ga", 0.4975, 0.373, 0.6406], ["Ga", 0.8312, 0.0153, 0.95], ["O", 0.3331, 0.327, 0.9127], ["O", 0.6637, 0.0328, 0.6554], ["Ga", 0.2117, 0.2003, 0.843], ["Ga", 0.7643, 0.5789, 0.7335], ["O", 0.2325, 0.5212, 0.7105], ["O", 0.1656, 0.8126, 0.963], ["Ga", 0.8245, 0.5004, 0.6325], ["Ga", 0.4957, 0.8813, 0.7778], ["O", 0.2649, 0.3764, 0.7689], ["O", 0.3423, 0.3812, 0.6566], ["Ga", 0.3314, 0.5182, 0.6321], ["O", 0.823, 0.245, 0.7435], ["Ba", 0.2834, 0.0497, 0.8986], ["O", 0.0599, 0.7722, 0.8764], ["O", 0.7345, 0.9459, 0.7241], ["Ba", 0.3599, 0.352, 0.7124], ["Ba", 0.5345, 0.4732, 0.875], ["O", 0.7538, 0.9949, 0.8489], ["O", 0.6745, 0.5141, 0.6544], ["O", 0.8464, 0.675, 0.7012], ["O", 0.7637, 0.5174, 0.8446], ["Ba", 0.0266, 0.9447, 0.7085], ["O", 0.7814, 0.7651, 0.8786], ["O", 0.3832, 0.8438, 0.8086], ["Ga", 0.1206, 0.2111, 0.7836], ["O", 0.5649, 0.6282, 0.7061], ["O", 0.1949, 0.1247, 0.8067], ["O", 0.2176, 0.6175, 0.9133], ["O", 0.8161, 0.3422, 0.6538], ["Ga", 0.6353, 0.8587, 0.6431], ["O", 0.7013, 0.9966, 0.7848], ["Ba", 0.1682, 0.5718, 0.7615], ["O", 0.4764, 0.6879, 0.6563], ["O", 0.9949, 0.6715, 0.6487], ["Ga", 0.3436, 0.6612, 0.6853], ["O", 0.3835, 0.2125, 0.8548], ["O", 0.8191, 0.1711, 0.6071], ["O", 0.4783, 0.481, 0.6086], ["Ga", 0.6728, 0.4785, 0.9494], ["O", 0.3699, 0.8387, 0.6972], ["Ba", 0.9264, 0.7842, 0.922], ["O", 0.6773, 0.3774, 0.7909], ["Ga", 0.334, 0.3266, 0.9496], ["O", 0.6595, 0.3217, 0.9667], ["Ga", 0.8917, 0.702, 0.8563], ["Ga", 0.8856, 0.944, 0.8589], ["Ba", 0.3116, 0.9662, 0.6531], ["O", 0.1468, 0.8098, 0.7433], ["O", 0.9942, 0.0796, 0.7576], ["O", 0.4756, 0.7159, 0.7612], ["Ga", 0.0574, 0.372, 0.8346], ["O", 0.0132, 0.5046, 0.9651], ["O", 0.8149, 0.6461, 0.9667], ["Ba", 0.9871, 0.522, 0.6929], ["O", 0.1773, 0.3543, 0.6083], ["O", 0.3128, 0.655, 0.6068], ["Ga", 0.3194, 0.9255, 0.7273], ["O", 0.8411, 0.6693, 0.6079], ["O", 0.5047, 0.4869, 0.9655], ["O", 0.3331, 0.1679, 0.9652], ["O", 0.9872, 0.5027, 0.606], ["O", 0.2432, 0.3936, 0.8399], ["Ba", 0.0775, 0.3174, 0.9098], ["Ba", 0.5103, 0.7859, 0.9189], ["O", 0.0814, 0.9758, 0.6585], ["Ga", 0.7498, 0.3556, 0.7575], ["O", 0.9843, 0.9958, 0.9646], ["O", 0.01, 0.4974, 0.8147], ["O", 0.9819, 0.2174, 0.8085], ["Ga", 0.6689, 0.1817, 0.6306], ["O", 0.6713, 0.849, 0.9658], ["Ba", 0.5075, 0.5216, 0.7914], ["O", 0.8336, 0.1694, 0.9666], ["Ba", 0.4416, 0.1133, 0.8074], ["O", 0.9894, 0.9844, 0.6076], ["Ba", 0.9904, 0.8306, 0.7818], ["O", 0.7879, 0.8288, 0.6569], ["O", 0.6806, 0.3508, 0.6067], ["Ba", 0.9989, 0.1794, 0.6441], ["O", 0.1811, 0.3371, 0.9654], ["Ga", 0.1378, 0.6484, 0.6259], ["O", 0.3215, 0.077, 0.7083], ["O", 0.7264, 0.6927, 0.7573], ["Ba", 0.2425, 0.7125, 0.8598], ["Ba", 0.7031, 0.1586, 0.8826], ["O", 0.7017, 0.5111, 0.9136], ["O", 0.1731, 0.8222, 0.607], ["Ga", 0.6975, 0.6602, 0.6777], ["Ga", 0.6213, 0.7584, 0.7352], ["O", 0.6539, 0.8278, 0.6069], ["O", 0.3444, 0.6826, 0.9665], ["O", 0.9181, 0.8414, 0.8301], ["O", 0.442, 0.9402, 0.8911], ["Ga", 0.7852, 0.0976, 0.8172], ["O", 0.7135, 0.2147, 0.8288], ["O", 0.9717, 0.3552, 0.8677], ["O", 0.9022, 0.5428, 0.7507], ["O", 0.8112, 0.0193, 0.9134], ["Ga", 0.819, 0.0756, 0.7527], ["Ga", 0.8096, 0.4125, 0.8204], ["Ga", 0.1757, 0.6496, 0.9478], ["O", 0.5112, 0.2136, 0.6493], ["O", 0.4734, 0.0027, 0.7531], ["O", 0.0692, 0.0932, 0.8696], ["Ga", 0.9504, 0.8325, 0.6347], ["Ba", 0.6152, 0.1396, 0.7], ["O", 0.1957, 0.5685, 0.6546], ["O", 0.6282, 0.3805, 0.7314], ["O", 0.5086, 0.0309, 0.6077]]}, "definitions": "The barrier for holes is the channel's valence edge less the insulator's, and that for electrons is the insulator's conduction edge less the channel's. By our own rule, the glass's valence edge passes over one filled level for every 20 anions, which in oxides usually puts it 0.2 to 0.7 eV under the highest, and with nitrogen can put it further. Its conduction edge passes over up to as many empty levels that are spread over fewer than ten atoms.", "run_times": ["r²SCAN and HSE06 on the channel's crystal (8 atoms): 8 s on 16 vCPUs (Intel Xeon).", "melt, quench and vibrations of the glass with PET-MAD, 6 runs (108 atoms): 1,372 to 1,955 s each on 4 vCPUs (AMD EPYC).", "r²SCAN relaxation of the glass in the DFT code, 6 runs (108 atoms): 368 to 705 s each on 16 vCPUs (Intel Xeon).", "levels of the glass in the DFT code, once with HSE06 and twice with dielectric-dependent PBE0, 6 runs (108 atoms): 578 to 1,204 s each on 16 vCPUs (Intel Xeon).", "melt and quench of the insulator on the channel with PET-MAD, 10 runs (279 atoms): 1,288 to 1,830 s each on 16 vCPUs (AMD EPYC).", "r²SCAN relaxation of the stack in the DFT code, 10 runs (375 atoms): 251 to 563 s each on 16 vCPUs (Intel Xeon)."]}